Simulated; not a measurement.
{"material": "amorphous SiO₂/largely crystalline HfO₂ with an oxide layer of 50% Lu and 50% Mo", "family": "dipole layers between amorphous silica and largely crystalline hafnia", "design": {"dopant": "Lu", "codopant": "Mo", "share": 50}, "added_cations_1e14_per_cm2": {"Lu": 3.63, "Mo": 3.63}, "method": "Learned potentials made this structure. NEP89 quenched the two films, and PET-MAD relaxed them, and then, with every mass set to 25 u, melted the middle of the stack at 5000 K, held it at 3200 K for 4.5 ps, cooled it to 1400 K in 9 ps and then to 100 K, and relaxed it. r²SCAN at 500 eV (PAW, Γ point, dipole correction) then relaxed it for up to 12 steps, towards 0.12 eV/Å. Atoms tagged 0 stayed where the potentials put them, and those tagged 2 moved as one body. The undoped stacks' and crystalline oxides' values were calculated beforehand in the DFT code, with the same PAW files. A threshold shift is the vacuum step of a blank, which is the same stack with a layer of HfO₂, less this stack's.", "check_against_measurements": "This method missed its check: for six elements, differences between mean shifts were 0.32 V off, where 0.25 was allowed and predicting no change gives 0.44. That supports a large change's direction, and not its size. The other quantities are unchecked. No measured shift was compared for Lu. No measured shift was compared for Mo.", "limits": "There is no silicon channel, gate metal or fixed charge, and the layer was put at the interface by hand. The potentials have no explicit long-range electrostatics. PET-MAD's energies favour large dipoles more than r²SCAN's do, so it probably exaggerates differences between layers. The slab's free faces can set its gap. The melt's height is fixed by an assumed volume for each oxide, which the added thickness mostly repeats.", "note": "This is one small glass. Its step scatters from glass to glass by 0.6 to 1.2 V, depending on the layer, so only the mean of many is a prediction. A state's shares are as the DFT code divides it among the atoms, and another division would give other shares.", "zero_of_the_shifts": "The blank only adds HfO₂ to HfO₂, which should shift nothing, yet its vacuum step lies 0.26 ± 0.05 V from that of the stack with no layer, for an unknown cause. So the zero of these shifts is unsure by about that much, and those from the blank were mostly more negative than the measured ones. This layer's mean shift is negative from the blank and positive from the stack with no layer, so the calculation doesn't show which way it moves a threshold.", "threshold_shift_of_all_cells_V": {"mean": -0.122, "standard_error": 0.081, "cells": 127, "mean_from_the_stack_with_no_layer": 0.147}, "r2SCAN": {"vacuum_step_hafnia_less_silica_eV": -1.318, "slab_gap_eV": 2.474, "highest_filled_state_shares": {"Si": 0.0, "O": 0.96, "Hf": 0.04, "Lu": 0.0, "Mo": 0.0}, "lowest_empty_state_shares": {"Si": 0.0, "O": 0.39, "Hf": 0.07, "Lu": 0.01, "Mo": 0.53}, "threshold_shift_V": 0.051, "largest_force_left_eV_per_angstrom": 0.097, "dopants": {"Lu": {"effective_coordination_number": 4.86, "oxygen_bond_angstrom": 2.191, "share_of_its_oxygens_on_Si": 0.52, "share_of_its_oxygens_on_Hf": 0.52}, "Mo": {"effective_coordination_number": 4.02, "oxygen_bond_angstrom": 1.778, "share_of_its_oxygens_on_Si": 0.18, "share_of_its_oxygens_on_Hf": 0.59}}, "Si_O_Si_bridges": 40, "oxygens_on_one_Si": 16, "O_O_bonds": 0}, "structure_from_the_learned_potentials": {"cell_angstrom": [10.5, 10.5, 30.0], "elements": "Si O Si O O O O O O Si O O Si O O O Si O O O Si O O O Si O O O O O Si O Si Si Si Si Si Si O O O O O Si Si O O O Si O O Si O Si Si O O Si O Si O O O O Si O O O O O Si O O O O Hf O O O O Hf O O Hf O Hf Hf O O O O O Hf O Hf O Hf O Hf Hf Hf O Hf O Hf O Hf O Hf O O Hf O O Hf O Hf O O O O O O Hf Hf Hf Hf O O O O Hf O O O O O O O O O Hf O O O O Lu Lu O Mo O O Lu O O O O O Mo O O Lu O O O Mo Mo O O O", "tags": "11010110011110111000000011111010111100011100100100101001100110111001000112222112122212121111211211121212221122211211221112111221122222221111221211111111111111111111111111", "positions_angstrom": [[6.467, 8.88, 13.991], [7.897, 1.98, 10.276], [9.562, 9.841, 6.539], [8.468, 1.876, 12.867], [8.583, 8.67, 5.931], [0.15, 0.717, 18.752], [0.976, 1.211, 12.024], [3.155, 3.699, 8.094], [9.185, 4.072, 5.834], [3.176, 3.701, 13.327], [2.611, 0.512, 10.043], [10.123, 8.742, 11.783], [8.126, 7.383, 9.5], [2.905, 9.26, 7.826], [1.68, 8.543, 10.037], [5.937, 1.758, 11.958], [2.938, 9.434, 9.459], [1.441, 1.63, 7.529], [7.373, 2.01, 6.013], [2.531, 6.176, 7.544], [7.741, 3.559, 6.465], [5.068, 5.57, 7.824], [2.299, 7.861, 5.603], [6.284, 1.317, 8.285], [1.123, 1.141, 10.411], [1.181, 2.656, 9.784], [9.671, 7.937, 9.314], [4.428, 4.012, 14.43], [9.635, 6.508, 13.037], [8.574, 0.166, 7.556], [8.914, 7.775, 12.35], [7.752, 3.458, 8.121], [4.039, 5.816, 11.367], [6.914, 2.558, 9.126], [7.363, 2.415, 11.757], [0.421, 5.069, 17.796], [7.122, 0.737, 7.028], [2.515, 6.272, 5.926], [0.587, 4.054, 7.549], [4.335, 9.282, 10.192], [7.859, 0.145, 17.831], [3.394, 5.754, 9.889], [2.121, 0.061, 5.625], [1.067, 1.28, 5.96], [6.74, 4.934, 10.58], [4.037, 5.784, 5.449], [10.129, 0.573, 5.626], [0.042, 0.04, 9.875], [3.575, 5.255, 8.378], [0.416, 9.106, 7.05], [7.46, 4.071, 11.784], [7.108, 8.424, 6.63], [1.187, 1.297, 14.71], [5.492, 5.781, 6.263], [1.964, 9.177, 6.5], [7.862, 7.758, 11.07], [7.918, 8.4, 13.48], [1.657, 3.068, 8.266], [7.347, 8.009, 8.189], [1.915, 1.0, 13.35], [7.75, 5.778, 9.594], [6.373, 9.893, 6.47], [3.462, 6.969, 12.34], [3.157, 2.088, 13.05], [0.11, 8.925, 10.235], [0.985, 2.749, 5.251], [1.237, 5.369, 5.378], [5.948, 3.706, 9.782], [6.233, 7.219, 5.997], [6.572, 4.59, 5.937], [0.334, 4.105, 5.949], [3.718, 4.354, 11.976], [0.647, 6.16, 16.531], [2.3, 8.155, 22.928], [0.537, 3.222, 24.743], [4.049, 7.041, 23.215], [5.794, 5.635, 22.729], [5.969, 6.052, 18.547], [4.472, 1.843, 20.949], [7.553, 0.415, 24.68], [9.609, 8.289, 20.472], [4.045, 3.226, 24.741], [0.543, 0.413, 24.686], [4.042, 1.79, 23.216], [2.986, 7.833, 18.161], [0.549, 7.039, 23.221], [6.084, 3.386, 20.891], [7.54, 3.224, 24.739], [9.806, 8.958, 16.392], [7.348, 1.82, 21.082], [2.23, 7.849, 15.081], [3.908, 3.688, 17.249], [9.291, 4.374, 24.316], [7.122, 8.125, 17.066], [5.904, 6.588, 20.46], [2.287, 0.378, 22.731], [2.175, 8.158, 20.101], [5.95, 3.122, 18.933], [9.047, 1.243, 19.935], [2.291, 4.373, 24.316], [5.079, 7.678, 17.665], [5.792, 2.906, 22.921], [3.942, 2.683, 19.083], [4.041, 5.665, 24.683], [0.539, 1.788, 23.214], [4.055, 8.474, 24.743], [7.643, 4.417, 18.434], [0.781, 6.9, 21.114], [5.794, 4.375, 24.31], [7.548, 8.474, 24.741], [5.799, 8.158, 22.92], [3.631, 8.286, 13.772], [5.455, 7.756, 14.601], [9.292, 5.634, 22.736], [2.367, 4.968, 20.709], [4.868, 0.779, 18.477], [9.302, 9.626, 24.312], [9.302, 8.156, 22.928], [2.227, 3.038, 20.179], [7.004, 9.982, 15.125], [7.658, 7.347, 21.066], [0.553, 8.471, 24.749], [5.646, 5.943, 11.201], [1.598, 0.82, 20.141], [1.276, 8.118, 16.894], [7.544, 1.79, 23.21], [5.802, 9.623, 24.311], [7.255, 4.879, 20.4], [0.151, 1.768, 21.107], [5.796, 0.382, 22.729], [7.54, 5.667, 24.688], [7.548, 7.041, 23.216], [4.045, 0.415, 24.685], [2.29, 2.902, 22.931], [9.297, 0.381, 22.725], [2.285, 5.63, 22.733], [4.653, 9.348, 16.58], [4.326, 4.504, 20.416], [3.209, 9.905, 20.236], [5.508, 8.399, 19.5], [0.543, 5.663, 24.693], [2.3, 9.624, 24.317], [8.472, 9.821, 20.15], [9.291, 2.908, 22.923], [0.643, 3.616, 17.155], [0.724, 9.515, 20.842], [0.206, 5.437, 14.469], [4.442, 0.367, 11.659], [2.791, 10.102, 13.132], [8.466, 2.308, 14.661], [6.838, 2.44, 15.056], [8.595, 2.742, 18.712], [5.357, 10.374, 20.446], [4.346, 6.173, 16.321], [9.174, 1.109, 15.785], [9.271, 3.878, 14.864], [2.014, 10.071, 16.751], [6.615, 4.514, 16.512], [3.712, 0.302, 17.045], [5.377, 9.54, 12.992], [1.837, 4.352, 13.873], [0.667, 1.57, 16.779], [9.384, 5.364, 18.275], [2.53, 1.452, 18.238], [1.537, 5.404, 18.975], [4.904, 4.542, 16.091], [8.098, 9.528, 16.568], [3.979, 1.383, 15.785], [3.743, 6.919, 20.981], [0.406, 8.086, 18.807]]}, "structure_after_r2SCAN": {"cell_angstrom": [10.5, 10.5, 30.0], "elements": "Si O Si O O O O O O Si O O Si O O O Si O O O Si O O O Si O O O O O Si O Si Si Si Si Si Si O O O O O Si Si O O O Si O O Si O Si Si O O Si O Si O O O O Si O O O O O Si O O O O Hf O O O O Hf O O Hf O Hf Hf O O O O O Hf O Hf O Hf O Hf Hf Hf O Hf O Hf O Hf O Hf O O Hf O O Hf O Hf O O O O O O Hf Hf Hf Hf O O O O Hf O O O O O O O O O Hf O O O O Lu Lu O Mo O O Lu O O O O O Mo O O Lu O O O Mo Mo O O O", "tags": "11010110011110111000000011111010111100011100100100101001100110111001000112222112122212121111211211121212221122211211221112111221122222221111221211111111111111111111111111", "positions_angstrom": [[6.385, 8.912, 13.982], [7.882, 1.975, 10.265], [9.562, 9.841, 6.539], [8.42, 1.811, 12.839], [8.583, 8.67, 5.931], [-0.038, 0.609, 18.652], [0.878, 1.187, 11.967], [3.155, 3.699, 8.094], [9.185, 4.072, 5.834], [3.07, 3.681, 13.278], [2.561, 0.509, 10.015], [10.058, 8.799, 11.761], [8.099, 7.387, 9.504], [2.905, 9.26, 7.826], [1.638, 8.55, 10.032], [5.891, 1.763, 11.923], [2.904, 9.427, 9.459], [1.441, 1.63, 7.529], [7.373, 2.01, 6.013], [2.531, 6.176, 7.544], [7.741, 3.559, 6.465], [5.068, 5.57, 7.824], [2.299, 7.861, 5.603], [6.284, 1.317, 8.285], [1.069, 1.136, 10.364], [1.157, 2.663, 9.774], [9.652, 7.904, 9.326], [4.292, 3.966, 14.401], [9.488, 6.565, 12.996], [8.574, 0.166, 7.556], [8.825, 7.863, 12.317], [7.752, 3.458, 8.121], [4.01, 5.815, 11.372], [6.903, 2.563, 9.119], [7.33, 2.393, 11.739], [0.224, 5.043, 17.696], [7.122, 0.737, 7.028], [2.515, 6.272, 5.926], [0.587, 4.054, 7.549], [4.285, 9.28, 10.225], [7.713, 0.236, 17.876], [3.394, 5.775, 9.881], [2.121, 0.061, 5.625], [1.067, 1.28, 5.96], [6.72, 4.925, 10.602], [4.037, 5.784, 5.449], [10.129, 0.573, 5.626], [0.001, 0.036, 9.804], [3.575, 5.255, 8.378], [0.416, 9.106, 7.05], [7.44, 4.046, 11.791], [7.108, 8.424, 6.63], [1.023, 1.308, 14.63], [5.492, 5.781, 6.263], [1.964, 9.177, 6.5], [7.78, 7.841, 11.036], [7.852, 8.547, 13.43], [1.657, 3.068, 8.266], [7.347, 8.009, 8.189], [1.797, 0.978, 13.302], [7.734, 5.784, 9.639], [6.373, 9.893, 6.47], [3.438, 6.968, 12.347], [3.048, 2.067, 12.992], [0.07, 8.933, 10.216], [0.985, 2.749, 5.251], [1.237, 5.369, 5.378], [5.936, 3.71, 9.774], [6.233, 7.219, 5.997], [6.572, 4.59, 5.937], [0.334, 4.105, 5.949], [3.642, 4.347, 11.945], [0.425, 6.135, 16.43], [2.044, 7.941, 22.848], [0.281, 3.008, 24.663], [3.793, 6.827, 23.135], [5.538, 5.421, 22.649], [5.761, 5.983, 18.451], [4.209, 1.712, 20.864], [7.297, 0.201, 24.6], [9.385, 8.103, 20.381], [3.789, 3.012, 24.661], [0.287, 0.199, 24.606], [3.786, 1.576, 23.136], [2.809, 7.803, 18.056], [0.293, 6.825, 23.141], [5.867, 3.253, 20.828], [7.284, 3.01, 24.659], [9.617, 8.958, 16.388], [7.093, 1.622, 20.979], [2.109, 7.79, 15.03], [3.706, 3.689, 17.217], [9.035, 4.16, 24.236], [6.952, 8.207, 17.136], [5.651, 6.451, 20.37], [2.031, 0.164, 22.651], [1.945, 8.034, 20.007], [5.755, 3.001, 18.877], [8.812, 1.077, 19.802], [2.035, 4.159, 24.236], [4.905, 7.649, 17.59], [5.536, 2.692, 22.841], [3.727, 2.618, 19.008], [3.785, 5.451, 24.602], [0.283, 1.574, 23.134], [3.799, 8.26, 24.663], [7.465, 4.322, 18.387], [0.558, 6.714, 21.023], [5.538, 4.161, 24.23], [7.292, 8.26, 24.661], [5.543, 7.944, 22.84], [3.555, 8.28, 13.787], [5.431, 7.716, 14.535], [9.036, 5.42, 22.656], [2.132, 4.893, 20.602], [4.678, 0.678, 18.378], [9.046, 9.412, 24.232], [9.046, 7.942, 22.848], [1.981, 2.971, 20.09], [6.875, 9.994, 15.161], [7.408, 7.184, 20.988], [0.297, 8.257, 24.668], [5.622, 5.916, 11.241], [1.38, 0.701, 20.051], [1.107, 8.078, 16.814], [7.288, 1.576, 23.13], [5.546, 9.409, 24.231], [7.033, 4.745, 20.339], [-0.093, 1.572, 21.028], [5.54, 0.168, 22.649], [7.284, 5.453, 24.608], [7.292, 6.827, 23.136], [3.789, 0.201, 24.605], [2.034, 2.688, 22.851], [9.041, 0.167, 22.645], [2.029, 5.416, 22.653], [4.432, 9.268, 16.398], [4.126, 4.393, 20.337], [2.981, 9.786, 20.133], [5.261, 8.288, 19.461], [0.287, 5.449, 24.613], [2.044, 9.41, 24.237], [8.278, 9.63, 20.036], [9.035, 2.694, 22.843], [0.456, 3.591, 17.062], [0.502, 9.346, 20.745], [0.067, 5.419, 14.372], [4.352, 0.397, 11.67], [2.674, 10.082, 13.134], [8.348, 2.276, 14.618], [6.706, 2.407, 14.946], [8.436, 2.693, 18.7], [5.148, 10.276, 20.352], [4.211, 6.167, 16.22], [9.025, 1.098, 15.791], [9.11, 3.87, 14.795], [1.817, 10.038, 16.646], [6.444, 4.406, 16.476], [3.528, 0.226, 16.95], [5.268, 9.611, 13.049], [1.712, 4.314, 13.794], [0.526, 1.533, 16.711], [9.193, 5.317, 18.214], [2.346, 1.374, 18.174], [1.377, 5.375, 18.838], [4.734, 4.513, 16.064], [7.949, 9.588, 16.616], [3.782, 1.372, 15.742], [3.487, 6.768, 20.898], [0.221, 7.957, 18.708]]}, "run_times": ["melt and quench of 2 cells with the learned potential PET-MAD, 64 runs (170 atoms): 2,502 to 6,261 s each on 4 vCPUs (AMD EPYC, Intel Xeon).", "r²SCAN relaxation, 128 runs (170 atoms): 121 to 1,230 s each on 16 vCPUs (AMD EPYC, Intel Xeon).", "HSE06 single point, 4 runs (170 atoms): 420 to 879 s each on 16 vCPUs (AMD EPYC)."]}